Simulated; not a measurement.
{"formula": "IO2", "space_group": "P2_1/c", "property": "band gap", "method": {"name": "HSE06, without phonons or spin–orbit coupling, but for the values that name the coupling", "program": "dft", "known_error": "In our tests on 150 semiconductors to which it gave 1 to 4 eV, HSE06 missed the measured gap by 0.3 eV on average, and was up to about 1 eV too narrow in ionic ones."}, "notes": ["HSE06's band edges were sought on its k-mesh, at points where the ground state's bands lie at or near their edges, and where its own levels pointed to a narrower gap. So a place that symmetry doesn't fix is usually taken from those bands, and is only rough.", "The change that spin–orbit coupling makes to the gap is from HSE06 made self-consistent with it.", "Coordinates of k are in the reciprocal axes of the conventional cell."], "structure": {"cell": {"a": 7.663, "b": 6.682, "c": 8.267, "beta": 116.2}, "sites": [["I", "4e", 0.1381, 0.1305, 0.3106], ["I", "4e", 0.3234, 0.7433, 0.1398], ["O", "4e", 0.0588, 0.7428, 0.5067], ["O", "4e", 0.3098, 0.0516, 0.2097], ["O", "4e", 0.3148, 0.0482, 0.5528], ["O", "4e", 0.3199, 0.6492, 0.3415]], "relaxed_in": "r²SCAN+rVV10", "starting_structure": "a measured one from the Crystallography Open Database"}, "values": {"band_gap_eV": 2.53, "gap_type": "indirect", "valence_top_at": "zone-boundary point k = (0.5, 0, 0)", "conduction_bottom_at": "near k = (0, 0.4, 0)", "least_direct_gap_eV": 2.95, "least_direct_gap_at": "near k = (0, 0.33, 0)", "band_gap_with_spin_orbit_eV": 2.53, "least_direct_gap_with_spin_orbit_eV": 2.93}, "ground_state": {"method": "r²SCAN+rVV10", "program": "dft", "energy_above_hull_meV_per_atom": 13, "band_gap_eV": 1.78, "band_gap_with_spin_orbit_eV": 1.77, "magnetic_order": "none"}, "run_times": {"this_property": ["HSE06 single point with band energies, 2 runs (24 atoms): 34 s (18 k-points, bands at 2 k-points) and 53 s (30 k-points, bands at 4 k-points) on 16 vCPUs (AMD EPYC).", "HSE06+SOC single point with band energies (24 atoms, 18 k-points, bands at 2 k-points): 2.9 min on 32 vCPUs (AMD EPYC).", "Together these used 1.9 vCPU-hours."]}}